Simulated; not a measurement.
{"step": "AlCl* → Al* + Cl*", "face": "Mo(321)", "about": "Part of a network of reactions for the thermal atomic layer deposition of Mo on itself. The slab was cut from the crystal at rev-vdW-DF2's lattice (a = 3.149 Å), and is 8.2 Å thick, with its lowest 45% of atoms held. It has narrow (110) terraces, between close-packed steps. In rev-vdW-DF2's tests of this slab with Cl, CO and an adatom, a finer k-mesh than the energies' moved an energy of adsorption by up to 0.02 eV (0.9%), a wider cell (where the site was the same) by 0.010 eV (0.5%), and more held layers by 0.007 eV (0.4%), where the percentages are of those energies' mean size.", "method": "Plane-wave PAW DFT in our DFT code. rev-vdW-DF2 made the structures and vibrations, from starts that learned potentials proposed, and r²SCAN+rVV10, optB88-vdW and RPBE are single points on those structures. optB88-vdW is close kin to rev-vdW-DF2, so their agreement shows little, and RPBE has no dispersion, so it binds large fragments too weakly. A star marks what is adsorbed. Each fragment is alone in its cell on a clean face, where a film that grows is crowded and rough. Energies are electronic, with no zero-point energy unless they say so. The slab is Mo66, with its lowest 30 atoms held, in a cell of 1.11 nm² by 22.5 Å, with a dipole correction. Its k-mesh is 2×2 shifted for structures and 3×3 for energies, which are extrapolated from a Gaussian smearing of 0.2 eV. Each energy had a search for lower electronic states. rev-vdW-DF2's also tested for a magnet, and the other methods have spin only where it found one. Wavenumbers are with the slab held still, so by the reduced mass the stretch of a bond to one of its atoms is too low, by up to about half where that atom is much the lighter. Reactants and products are each at their lowest found, and apart, from runs that aren't among those timed here. Free molecules and solids were relaxed in rev-vdW-DF2 too, in cells and meshes of their own, and each method has one cutoff for them and the slab. Atoms count as bonded within 1.22 times the sum of their covalent radii plus 0.1 Å, and hollows of different stacking aren't told apart.", "search": "The learned potential PET-MAD began 18 scans and 40 guesses with the bonds half made, and refined the lowest, which it also tried at 24 other places. Another learned potential climbed from 32 copies of the lowest tops. DFT tried 2 of the lowest paths, and a lower one may exist. Moves between sites and conformers are taken to be faster than the step. One calculator jumped between all these structures, which is the likely cause of any warning on its trajectory's energy.", "known_errors": ["Against 15 barriers of small molecules on Ru, Rh, Ir and NiAl, derived from measurements (three are those of functionals that match molecular beams, one of them RPBE), the mean absolute error was 0.41 eV (46% of the mean size) in rev-vdW-DF2, 0.50 (55%) in r²SCAN+rVV10, 0.35 (39%) in optB88-vdW and 0.16 (18%) in RPBE. On average rev-vdW-DF2 put the 7 from the gas 0.56 eV (77%) too low, the 5 splittings on the surface 0.29 eV (31%) too low and the 3 recombinations 0.28 eV (22%) too high. In rev-vdW-DF2, 29 differences between them of over 0.2 eV (0.87 on average) were 58% off, and 86% had the right sign. So rev-vdW-DF2 missed our pass mark (0.2 eV and 25%, with differences under 50% off and 85% right in sign). RPBE met it. Trends between faces are barely tested. No measured case had a halogen, a precursor or a large ligand, or was on Mo or a silicide.", "In all 26 whole reactions that were checked against tabulated enthalpies (of metal halides, carbonyls and RuO₄), all four methods put the way from the gaseous precursor to the film too far uphill, by a mean 1.6 to 1.9 eV a molecule (47% to 57% of the mean size). Their spread doesn't show this error, and how it's shared among the steps is unknown.", "A random 162 steps were searched again on PET-MAD alone, about three times as hard and from another seed. In rev-vdW-DF2 its top was over 0.1 eV lower (about 14% of a typical barrier) in 24, and that much higher in 11. Only 10 of the lower ones were converged saddles that lead to the products, and those were at most 0.5 eV lower.", "As a test of the program alone, VASP made r²SCAN+rVV10 single points on the same structures for 1099 steps of smaller fragments without spin. Its barriers differed from our DFT code's by a mean 0.004 eV (0.6% of their mean size), and by at most 0.03."], "outcome": "The top is a saddle that was converged on DFT's forces, with a negative curvature along its mode. DFT relaxations from its two sides gave the structures before and after it. Those could stop at 0.05 eV/Å, so either may be a shelf and no true minimum.", "top_above_the_reactants_eV": {"rev-vdW-DF2": 0.07, "r²SCAN+rVV10": 0.11, "optB88-vdW": 0.06, "RPBE": 0.07, "range": "0.05 eV, of values near zero (0.05 eV without RPBE)"}, "top_above_the_free_molecule_eV": {"rev-vdW-DF2": -3.56, "r²SCAN+rVV10": -4.1, "optB88-vdW": -3.42, "RPBE": -2.93, "range": "1.17 eV, 33% of their mean size (0.68 eV without RPBE)", "signs": "agree"}, "reaction_energy_eV": {"rev-vdW-DF2": -0.47, "r²SCAN+rVV10": -0.5, "optB88-vdW": -0.49, "RPBE": -0.51, "range": "0.04 eV, 8% of their mean size (0.03 eV without RPBE)", "signs": "agree"}, "rates": {"about": "By transition-state theory, at kT/h over the highest in free energy of the top and the two sides, with no tunnelling, diffusion or count of equivalent paths. Where two fragments meet, a constant is per site, and is to be multiplied by both coverages. The adsorbate's atoms vibrate harmonically on a rigid slab, with imaginary modes and those under 50 cm⁻¹ raised to that, which understates the entropy of what is loosely bound.", "°C": [200, 300, 400], "forward": {"rev-vdW-DF2_zero_point_change_to_the_top_eV": -0.01, "rev-vdW-DF2_prefactor_over_the_top_at_300_°C_per_s": "2.2e+12", "log10_rate_constant_per_s": {"rev-vdW-DF2": [11.7, 11.8, 11.9], "r²SCAN+rVV10": [11.3, 11.5, 11.6], "optB88-vdW": [11.7, 11.8, 11.9], "RPBE": [11.6, 11.8, 11.9], "range": [0.4, 0.3, 0.3], "range_without_RPBE": [0.4, 0.3, 0.3]}}, "backward": {"rev-vdW-DF2_zero_point_change_to_the_top_eV": -0.01, "rev-vdW-DF2_prefactor_over_the_top_at_300_°C_per_s": "2.4e+12", "log10_rate_constant_per_s": {"rev-vdW-DF2": [6.7, 7.7, 8.4], "r²SCAN+rVV10": [6.0, 7.2, 7.9], "optB88-vdW": [6.6, 7.6, 8.3], "RPBE": [6.2, 7.3, 8.1], "range": [0.7, 0.5, 0.5], "range_without_RPBE": [0.7, 0.5, 0.5]}}, "from_the_gas": {"about": "Of an ideal gas that is trapped at every collision, and then either leaves or takes this step, on 15 sites a nm².", "collisions_per_site_and_s_at_10_Pa": [10000.0, 9300.0, 8600.0], "log10_chance_per_collision": {"rev-vdW-DF2": [0.0, 0.0, 0.0], "r²SCAN+rVV10": [0.0, 0.0, 0.0], "optB88-vdW": [0.0, 0.0, 0.0], "RPBE": [0.0, 0.0, 0.0], "range": [0.0, 0.0, 0.0], "range_without_RPBE": [0.0, 0.0, 0.0]}}}, "in_rev-vdW-DF2": {"apart": {"AlCl*": "Al to 6 Mo; Cl to 2 Mo", "Al*": "Al to 6 Mo", "Cl*": "Cl to 2 Mo"}, "along_the_path": {"before": {"eV_against_the_top_on_the_structures_mesh": -0.06, "parting_Al1–Cl2_Å": 2.43, "bonded": "Al to 6 Mo; Cl to 2 Mo"}, "top": {"eV_against_the_top_on_the_structures_mesh": 0.0, "parting_Al1–Cl2_Å": 3.05, "bonded": "Al to 6 Mo; Cl to 2 Mo"}, "after": {"eV_against_the_top_on_the_structures_mesh": -0.23, "parting_Al1–Cl2_Å": 3.96, "bonded": "Al to 6 Mo; Cl to 3 Mo"}}, "at_the_top": {"bonds_to_the_slab_Å": {"Al1–Mo(s)": [2.57, 2.59, 2.83, 2.87, 3.02, 3.26], "Cl2–Mo(s)": [2.5, 2.54]}, "bader_charge_e": -0.04, "bader_charges_e": {"Al1": 0.59, "Cl2": -0.63}, "work_function_eV": {"clean": 4.45, "with_it": 4.53}, "d_band_centre_of_the_bonded_atoms_when_clean_eV": -0.2, "largest_move_of_a_slab_atom_Å": 0.11, "wavenumbers_cm-1": "33i 119 138 215 243 279", "structure_Å": "Al1 0.00 0.00 0.79; Cl2 -2.25 -1.53 2.18; Mo(s) 0.89 -1.65 -1.38; Mo(s) -1.18 0.24 -1.51; Mo(s) -0.17 2.62 -0.69; Mo(s) 1.89 0.81 -0.75; Mo(s) -1.15 -2.49 0.09; Mo(s) -3.14 -0.50 0.08"}}, "notes": ["No barrier was sought between the gas and its adsorbed state."], "run_times": ["a search for a fragment's poses with the learned potential PET-MAD (68 atoms): 107 s on 16 vCPUs (Intel Xeon).", "a search for a step's saddles with the learned potential PET-MAD (68 atoms): 288 s on 16 vCPUs (AMD EPYC).", "rev-vdW-DF2 search for a saddle and its ends in our DFT code, with the learned potential PET-MAD choosing the steps (68 atoms): 405 s on 16 vCPUs (AMD EPYC).", "rev-vdW-DF2 relaxation of a slab in our DFT code (66 atoms): 29 s on 16 vCPUs (AMD EPYC).", "rev-vdW-DF2 single point on a slab in our DFT code, with a search for lower electronic states, 3 runs (66 to 68 atoms): 15 to 455 s each on 16 vCPUs (AMD EPYC).", "r²SCAN+rVV10 single point on a slab in our DFT code, with a search for lower electronic states, 2 runs (66 to 68 atoms): 109 to 161 s each on 16 vCPUs (AMD EPYC).", "optB88-vdW single point on a slab in our DFT code, with a search for lower electronic states, 2 runs (66 to 68 atoms): 31 to 60 s each on 16 vCPUs (AMD EPYC, Intel Xeon).", "RPBE single point on a slab in our DFT code, with a search for lower electronic states, 2 runs (66 to 68 atoms): 29 to 48 s each on 16 vCPUs (AMD EPYC, Intel Xeon).", "searches for saddles and their ends with a learned potential, and not DFT (68 atoms): 21 s on one shared H100.", "rev-vdW-DF2 force constants of an adsorbate by finite differences in our DFT code (68 atoms): 238 s on 16 vCPUs (Intel Xeon)."]}